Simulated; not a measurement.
{"formula": "Sn2Se3", "space_group": "R-3c", "property": "Mössbauer parameters", "of": {"nucleus": "119Sn"}, "method": {"name": "r²SCAN+rVV10", "program": "dft", "known_error": "In our tests its isomer shifts missed 27 measured ones by 0.12 mm/s on average, and its splittings were typically a quarter off, and too large for tin(II)."}, "notes": ["The parameters are for atoms at rest. Velocities are for the γ ray of 23.87 keV. The splitting has the sign of eQVzz, for the excited level's tabulated quadrupole moment Q of −132 mb (Stone, IAEA, INDC(NDS)-0833, 2021).", "The isomer shift is against CaSnO₃ or SnO₂, from the density at the nucleus by a straight line that is fitted to the measured shifts of 27 sites. How well it ranks similar crystals hasn't been tested.", "Spin–orbit coupling is left out, which can move the gradients at and beside Sn. In our tests it moved some heavy elements' by next to nothing, and Bi's in Bi₂Se₃ by over half."], "caution": "The crystal's structure or ground state is in some doubt; see the notes after the results.", "values": {"sites": {"Sn": {"isomer_shift_mm_per_s": 2.69, "quadrupole_splitting_mm_per_s": -0.11, "Vzz_1e21_V_per_m2": 1.35, "asymmetry": 0, "Vzz_axis": "along c"}}}, "structure": {"cell": {"a": 6.951, "c": 19.609}, "sites": [["Sn", "12c", 0, 0, 0.1558], ["Se", "18e", 0.3177, 0, 0.25]], "relaxed_in": "r²SCAN+rVV10", "starting_structure": "a calculated one from the Alexandria database"}, "ground_state": {"method": "r²SCAN+rVV10", "program": "dft", "energy_above_hull_meV_per_atom": 130, "magnetic_order": "none"}, "notes_on_the_results": {"notes": ["By Löwdin's projections, Sn's valence shell holds 1.58 s and 1.90 p electrons, of which the p orbital along the axis of Vzz holds 0.63 electrons, and the two across it 0.64 each on average. These counts move charge from anions to cations, so they compare only between sites with like neighbours, and to about 0.03 electron. In our tests an imbalance of under 0.2 electron followed the gradient poorly. In a few test crystals an s electron was worth about +3.6 mm/s of shift, and a p electron −0.4.", "The remaining notes are on the crystal's structure and ground state.", "Another structure of this formula, one built by analogy with a form of Sn₂S₃, in space group Pnma, lies 125 meV per atom below the crystal."]}, "run_times": {"this_property": ["r²SCAN+rVV10 single point with electric field gradients, 2 runs (10 atoms): 17 s (9×9×9 k-mesh) and 26 s (12×12×12 k-mesh) on 16 vCPUs (AMD EPYC).", "r²SCAN+rVV10 single point (10 atoms, 7×7×7 k-mesh): 12 s on 16 vCPUs (AMD EPYC).", "Together these used 15 vCPU-minutes."]}}